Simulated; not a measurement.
{"formula": "CsBeCl3", "space_group": "C2/m", "property": "relaxed structure and formation energy", "method": {"name": "r²SCAN+rVV10", "program": "dft"}, "notes": ["A learned potential took the relaxation's first steps, and DFT finished it. No distortion of lower symmetry was looked for, except any that an order of spins or orbitals brings, so the crystal may be unstable against one.", "The hull is built from a list of measured and predicted phases of these elements, in the same method. Most of those were relaxed by a learned potential and then loosely by DFT, which in a few left the potential's cell as it was.", "A label such as Cl1 counts that element's sites, in the structure's order.", "The formation energy is relative to bcc Cs, hcp Be and Cl₂ molecules.", "The gap of a halide in r²SCAN+rVV10 is typically 25 to 35% too narrow, by our tests."], "structure": {"cell": {"a": 11.082, "b": 8.97, "c": 5.521, "beta": 89.58}, "sites": [["Cs", "4i", 0.1764, 0, 0.7124], ["Be", "4g", 0, 0.3457, 0], ["Cl", "4i", 0.3976, 0, 0.1962], ["Cl", "8j", 0.1021, 0.2233, 0.2152]], "relaxed_in": "r²SCAN+rVV10", "before_relaxation": {"source": "a calculated one from the Open Quantum Materials Database", "space_group": "C2/m", "cell": {"a": 11.66, "b": 8.934, "c": 5.735, "beta": 93.12}, "sites": [["Cs", "4i", 0.1752, 0, 0.7245], ["Be", "4g", 0, 0.3458, 0], ["Cl", "4i", 0.4053, 0, 0.1844], ["Cl", "8j", 0.1018, 0.2225, 0.2122]]}}, "values": {"formation_energy_eV_per_atom": -2.049, "energy_above_hull_meV_per_atom": 0, "cohesive_energy_eV_per_atom": 3.77, "band_gap_eV": 6.61, "gap_is_direct": false, "least_direct_gap_eV": 6.74, "density_g_per_cm3": 3.0, "volume_Å3_per_atom": 27.44, "magnetic_order": "none", "dimensions_of_bonding": 3, "is_polar": false, "nearest_neighbours_Å": {"Be–Cl": 1.98, "Cs–Cl": 3.5}, "neighbours": {"Cs": "10 Cl at 3.50 to 3.75 Å", "Be": "4 Cl (2 at 1.98 and 2 at 2.09 Å) [BeCl₄ tetrahedron, angles 97 to 113°]", "Cl1": "2 Be at 2.09 Å (83° apart) and 2 Cs at 3.64 and 3.75 Å", "Cl2": "1 Be at 1.98 Å and 4 Cs (1 at 3.50, 2 at 3.52 and 1 at 3.70 Å)"}, "shortest_distances_of_other_pairs_Å": {"Be–Be": 2.77, "Cs–Be": 3.99}, "lowest_mixture_of_other_formulas": [{"formula": "CsBe2Cl5", "space_group": "C2", "share_of_atoms": 0.533, "formation_energy_eV_per_atom": -1.927, "structure_is_by_analogy": true}, {"formula": "Cs2BeCl4", "space_group": "Pnma", "share_of_atoms": 0.467, "formation_energy_eV_per_atom": -2.184, "structure_is_from": "the Materials Project"}], "energy_above_that_mixture_meV_per_atom": -2}, "notes_on_the_results": {"notes": ["Through its 4 Cl, Be shares an edge with 1 Be. That count leaves out Cs.", "An estimate puts this formula's other structure higher. It rests on a stored DFT result in the DFT code's r²SCAN, shifted by a fit to the scale of the DFT code's r²SCAN+rVV10. Only the shift depends on a structure that a learned potential relaxed.", "No moments survive from a start with parallel spins.", "The band gap is indirect, from a point near k = (0.17, 0.5, 0.46) to Γ. The least direct gap lies at Γ. Here k is in the reciprocal axes of the conventional cell."], "on_the_method": {"known_error": "On compounds with a large volume per atom in our tests, it missed measured formation enthalpies by 0.06 eV per atom and volumes by 1.7% on average. Its competing phases and elements may have used any of our builds. Put on one zero, their energies agreed within 0.13 meV per atom in nine of ten, but about one magnetic run in fifty ended in another state."}}, "run_times": {"relaxation_and_ground_state": ["The learned potential PET-MAD, first guess at the structure, which DFT may not use (10 atoms): 25 s on 4 vCPUs (Intel Xeon).", "r²SCAN+rVV10 single point (10 atoms, 30 k-points, spin-polarised): 8 s on 4 vCPUs (Intel Xeon).", "r²SCAN+rVV10 single point (10 atoms, 147 k-points): 5 s on 16 vCPUs (AMD EPYC).", "r²SCAN+rVV10 relaxation (10 atoms, 30 k-points, 5 steps): 4 s on 16 vCPUs (AMD EPYC).", "r²SCAN+rVV10 single point with band energies (10 atoms, 30 k-points, bands at 77 k-points): 5 s on 16 vCPUs (AMD EPYC).", "r²SCAN+rVV10 single point with band energies (10 atoms, 30 k-points, bands at 28 k-points): 18 s on 4 vCPUs (Intel Xeon).", "Together these used 7.1 vCPU-minutes."]}}